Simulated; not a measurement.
{"formula": "Cr2RhN", "space_group": "R3m", "property": "electric field gradients and quadrupole couplings", "method": {"name": "r²SCAN", "program": "dft", "known_error": "In our tests on 74 crystals, none a known magnet or with a U, 83 quadrupole couplings lay typically 10% from the measured ones, but small ones can be far off, and in four salts with nearly degenerate d orbitals Fe's Mössbauer splittings were mostly 1.6 to 3 times too large."}, "notes": ["The gradients are for atoms at rest. Vzz is the tensor's principal value of largest size. A coupling is the size of eQVzz/h, for the isotope's tabulated quadrupole moment Q (Stone, IAEA, INDC(NDS)-0833, 2021). A site's number counts its element's sites in the structure's order.", "The gradients are those of the magnetic state, whose order, uneven filling of the orbitals or slight distortion can give a site a gradient or an asymmetry that the structure's symmetry forbids. Where it makes a site's atoms differ, the largest is given. An NQR line leaves out the hyperfine field of that order, which would split it.", "The remaining notes are on the crystal's structure and ground state.", "A non-collinear magnetic order, of which none was calculated, may be lower.", "r²SCAN can give a metal moments that are too large, or that the real one lacks, and can choose the wrong order."], "caution": "Some of these results are doubtful; see the notes after them.", "structure": {"cell": {"a": 2.777, "c": 20.029}, "sites": [["Cr", "3a", 0, 0, 0], ["Cr", "3a", 0, 0, 0.2119], ["Rh", "3a", 0, 0, 0.4397], ["N", "3a", 0, 0, 0.6047]], "relaxed_in": "r²SCAN", "starting_structure": "a calculated one from the Alexandria database"}, "values": {"sites": {"Cr1": {"Vzz_1e21_V_per_m2": -1.54, "asymmetry": 0.14, "isotope": "53Cr", "quadrupole_coupling_size_MHz": 5.6, "highest_NQR_line_MHz": 2.81}, "Cr2": {"Vzz_1e21_V_per_m2": -1.51, "asymmetry": 0.49, "isotope": "53Cr", "quadrupole_coupling_size_MHz": 5.49, "highest_NQR_line_MHz": 2.85}, "Rh": {"Vzz_1e21_V_per_m2": -1.38, "asymmetry": 0.23}, "N": {"Vzz_1e21_V_per_m2": 0.34, "asymmetry": 0.93, "Vzz_axis": "at 30° to its shortest bond (to Cr)", "isotope": "14N", "quadrupole_coupling_size_MHz": 0.167, "highest_NQR_line_MHz": 0.164}}}, "ground_state": {"method": "r²SCAN", "program": "dft", "energy_above_hull_meV_per_atom": 112, "magnetic_order": "antiferromagnetic"}, "notes_on_the_results": {"notes": ["By Löwdin's projections, N's p orbital along the axis of Vzz holds 1.42 electrons, and the two across it 1.42 each on average. These counts move charge from anions to cations, so they compare only between sites with like neighbours, and to about 0.03 electron. In our tests an imbalance of under 0.2 electron followed the gradient poorly.", "At Cr1, Cr2 and Rh, a coarser mesh of k-points may change the gradient by up to a quarter, or by 0.04 × 10²¹ V/m² where it is small.", "Where the asymmetry is near 1, Vzz's sign and axis say little.", "The remaining notes are on the crystal's structure and ground state.", "In its magnetic order, a distortion strains the crystal by up to 0.7% and shifts atoms by up to 0.08 Å, which is averaged out in the structure that is given."]}, "run_times": {"this_property": ["r²SCAN single point with electric field gradients, 2 runs (16 atoms, spin-polarised): 86 s (540 k-points) and 3.9 min (1,056 k-points) on 16 vCPUs.", "r²SCAN single point (16 atoms, 1,568 k-points, spin-polarised): 4.3 min on 16 vCPUs (AMD EPYC).", "Together these used 2.6 vCPU-hours."]}}